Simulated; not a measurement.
{"formula": "CuSO4·5H2O", "space_group": "P-1", "property": "relaxed structure and ground state", "method": {"name": "optB88-vdW", "program": "VASP 6.6.1", "in_general": "The crystal is relaxed with density functional theory in VASP, a plane-wave PAW code, using optB88-vdW, a nonlocal van der Waals functional, with spin. DFT starts from a learned potential's guess (PET-MAD or PET-OMat) where that lies near the starting structure, and from the starting structure too where the guess goes far. A few collinear magnetic orders are tried wherever a moment survives, and the relaxation keeps the starting symmetry unless such an order lowers it. All this is at 0 K, for perfectly ordered crystals, without zero-point energy, spin–orbit coupling or a Hubbard U. VASP gives the energies, forces and stresses, and our own optimiser moves the atoms and the cell, with the stress corrected for the finite cutoff."}, "values": {"volume_Å3_per_atom": 8.59, "density_g_per_cm3": 2.3, "formation_energy_eV_per_atom": -1.076, "band_gap_eV": 0.92, "least_direct_gap_eV": 0.95, "magnetic_order": "ferromagnetic", "net_spin_moment_μB_per_formula_unit": 1.0, "largest_atomic_spin_moment_μB": 0.69}, "structure": {"cell": {"a": 5.999, "b": 6.031, "c": 10.7, "alpha": 77.64, "beta": 82.38, "gamma": 73.03}, "sites": [["Cu", "1a", 0, 0, 0], ["Cu", "1g", 0, 0.5, 0.5], ["H", "2i", 0.0714, 0.1981, 0.7038], ["H", "2i", 0.1259, 0.3063, 0.0938], ["H", "2i", 0.1559, 0.6405, 0.8825], ["H", "2i", 0.2283, 0.7859, 0.5137], ["H", "2i", 0.2374, 0.6067, 0.6487], ["H", "2i", 0.3094, 0.8905, 0.3098], ["H", "2i", 0.3233, 0.1736, 0.6242], ["H", "2i", 0.3428, 0.0908, 0.374], ["H", "2i", 0.3327, 0.1877, 0.8724], ["H", "2i", 0.4232, 0.8985, 0.8876], ["S", "2i", 0.387, 0.5035, 0.217], ["O", "2i", 0.0147, 0.7266, 0.9303], ["O", "2i", 0.1356, 0.6953, 0.5787], ["O", "2i", 0.1512, 0.2058, 0.6171], ["O", "2i", 0.2191, 0.7432, 0.191], ["O", "2i", 0.2852, 0.0384, 0.8913], ["O", "2i", 0.3446, 0.3855, 0.3517], ["O", "2i", 0.37, 0.3557, 0.1244], ["O", "2i", 0.3781, 0.9168, 0.3824], ["O", "2i", 0.3672, 0.467, 0.7997]], "relaxed_in": "optB88-vdW", "starting_structure": "a calculated one from the Materials Project", "before_relaxation": {"space_group": "P-1", "cell": {"a": 5.971, "b": 6.057, "c": 10.837, "alpha": 77.61, "beta": 82.36, "gamma": 72.98}, "sites": [["Cu", "1a", 0, 0, 0], ["Cu", "1g", 0, 0.5, 0.5], ["H", "2i", 0.0646, 0.2029, 0.7028], ["H", "2i", 0.1204, 0.3038, 0.0991], ["H", "2i", 0.1644, 0.6391, 0.8808], ["H", "2i", 0.2358, 0.7827, 0.5094], ["H", "2i", 0.2543, 0.6005, 0.6419], ["H", "2i", 0.3062, 0.9056, 0.3048], ["H", "2i", 0.3226, 0.1673, 0.6273], ["H", "2i", 0.3368, 0.1042, 0.3695], ["H", "2i", 0.3431, 0.1832, 0.8766], ["H", "2i", 0.4307, 0.8949, 0.8927], ["S", "2i", 0.3771, 0.5081, 0.215], ["O", "2i", 0.0192, 0.7419, 0.9169], ["O", "2i", 0.1484, 0.6884, 0.5745], ["O", "2i", 0.1497, 0.2063, 0.6179], ["O", "2i", 0.2046, 0.7436, 0.1898], ["O", "2i", 0.2965, 0.0344, 0.9039], ["O", "2i", 0.3361, 0.3913, 0.3482], ["O", "2i", 0.3619, 0.3593, 0.1246], ["O", "2i", 0.3739, 0.93, 0.3772], ["O", "2i", 0.3785, 0.4588, 0.8023]]}}, "measured": ["Measured at an unlisted temperature: a = 5.986 Å, b = 6.141 Å, c = 10.736 Å, α = 77.33°, β = 82.27° and γ = 72.57° (Bacon and Titterton, Zeitschrift für Kristallographie, 1975; COD 9008253). The relaxed volume is 1.6% smaller. In the measured cell, the relaxed fractional coordinates put every atom within 0.18 Å of its measured place."], "notes_on_the_results": {"notes": ["Relaxed CuSO₄·5H₂O: space group P-1, 42 atoms in the primitive cell, 8.59 Å³ per atom, 2.30 g/cm³", "Neighbours: Cu1 and Cu2 have 6 O (4 at 1.93 to 1.99 and 2 at 2.46 to 2.54 Å). H1, H5, H6 and H9 have 1 O at 0.98 to 0.99 Å, and face 1 O at 1.76 to 1.93 Å (O–H···O 148 to 167°). H2, H3, H4, H7, H8 and H10 have 1 O at 0.99 to 1.00 Å, and face 1 O at 1.66 to 1.75 Å (O–H···O 168 to 176°). S has 4 O (2 at 1.49, 1 at 1.50 and 1 at 1.52 Å). O1, O2, O3 and O5 have 2 H at 0.98 to 1.00 Å (107 to 111° apart) and 1 Cu at 1.93 to 1.99 Å. O4 and O6 have 1 S at 1.49 Å and 1 Cu at 2.46 to 2.54 Å (S–O–Cu 127 to 136°). O7 and O9 have 1 S at 1.50 to 1.52 Å. O8 has 2 H at 0.99 Å (106° apart).", "The strongest bonds, judged by their lengths, form separate CuH₈S₂O₁₂, CuO₄H₈ and H₂O groups, and the shortest contact between those is H–O at 1.66 Å. Between atoms other than H it is Cu–O at 2.54 Å.", "DFT ends in this structure both from the starting structure and from a learned potential's guess.", "Formation energy: −1.076 eV per atom, from fcc Cu (space group Fm-3m), H₂ molecules, orthorhombic S₈ (space group Fddd) and O₂ molecules.", "Magnetism: undecided, since a doubled cell would be over our limit of 80 atoms, and so spins that are one cell apart couldn't be opposed, as in Cu–Cu pairs at 6.00 Å and Cu–Cu pairs at 6.03 Å. The results here are for the lowest order that was found without doubling the cell, which is ferromagnetic, with a net moment of 1.00 μB per formula unit (μ₀M = 0.065 T). There too, the lowest states are too close to rank with confidence. The moments within atomic spheres, whose radii are about 0.4 of each atom's shortest bond and so grow with it, are Cu1 0.69, Cu2 0.67, O1 0.03, O2 0.04, O3 0.03, O5 0.03 μB.", "This is the lowest state found from three collinear starts. On the structure relaxed from parallel spins, rougher runs with fewer k-points give the states these energies in meV per Cu, by the share of Cu1–Cu2 pairs that are opposed: parallel, 0; all at 5.54 Å, +0.2; no moments, +325. With each relaxed and with the full k-points, the best other state lies 0.2 meV per Cu higher. In the list, the state at +325 is a metal.", "Band gap (optB88-vdW): 0.92 eV, indirect, from the zone-boundary point k = (0, 0.5, 0.5) to the zone-boundary point k = (0.5, 0, 0). Both edges belong to the minority spin. The least direct gap within one spin is 0.95 eV, at the zone-boundary point k = (0.5, 0, 0). Here k is in the reciprocal axes of the conventional cell."]}, "run_times": {"this_calculation": ["The learned potential PET-MAD, first guess at the structure, which DFT may not use (42 atoms): 33 s on 4 vCPUs (AMD EPYC).", "VASP, optB88-vdW single point, 7 runs (42 atoms): from 2.6 min (32 k-points, spin-polarised, light settings) to 13 min (96 k-points, spin-polarised) on 32 vCPUs, summing to 36 min.", "The learned potential PET-OMat, finite-difference Hessian to precondition DFT's relaxation, 4 runs (42 atoms): 17 to 33 s each on 4 vCPUs, summing to 92 s.", "VASP, optB88-vdW relaxation, 4 runs (42 atoms, spin-polarised): from 21 min (60 k-points, 5 steps) to 36 min (18 k-points, 10 steps) on 32 vCPUs, summing to 1.9 h.", "VASP, optB88-vdW single point with band energies (42 atoms, 60 k-points, bands at 308 k-points, spin-polarised): 28 min on 32 vCPUs (Intel Xeon).", "Together these used 96 vCPU-hours."]}}